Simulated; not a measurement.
{"formula": "Au5Zn5Ga2", "space_group": "P-1", "property": "relaxed structure and formation energy", "method": {"name": "r²SCAN", "program": "our DFT code", "known_error": "On alloys and other crystals with few anions or none in our tests, it missed measured formation enthalpies by 0.05 eV per atom and volumes by 1.5% on average. Its competing phases and elements may have used any of our builds. Put on one zero, their energies agreed within 0.13 meV per atom in nine of ten, but about one magnetic run in fifty ended in another state."}, "notes": ["A learned potential took the relaxation's first steps, and DFT finished it. No distortion of lower symmetry was looked for, except any that an order of spins or orbitals brings, so the crystal may be unstable against one.", "The values with spin–orbit coupling rest on a further run, with no atom moved. All the others leave it out. In our tests on six compounds, our DFT code and VASP differed by 0.01 eV per atom on average in the coupling's effect on the formation energy.", "The hull is built from a list of measured and predicted phases of these elements, in the same method. Most of those were relaxed by a learned potential and then loosely by DFT, which in a few left the potential's cell as it was.", "In our tests the cohesive energies of 22 transition metals missed by 0.4 eV per atom on average, and a compound carries its elements' errors in proportion.", "The states at the Fermi level are averaged over about 0.1 eV.", "A label such as Au1 counts that element's sites, in the structure's order.", "The formation energy is relative to fcc Au, hcp Zn and α-Ga.", "Our list of phases has no other structure of this formula, so none was compared."], "values": {"formation_energy_eV_per_atom": -0.15, "energy_above_hull_meV_per_atom": 71, "cohesive_energy_eV_per_atom": 2.66, "band_gap_eV": 0.0, "states_at_fermi_level_per_eV_per_atom": 0.28, "unenhanced_sommerfeld_coefficient_mJ_per_K2_per_mol_of_atoms": 0.65, "density_g_per_cm3": 11.86, "volume_Å3_per_atom": 16.94, "magnetic_order": "none", "formation_energy_with_spin_orbit_eV_per_atom": -0.162, "band_gap_with_spin_orbit_eV": 0.0, "states_at_fermi_level_with_spin_orbit_per_eV_per_atom": 0.28, "dimensions_of_bonding": 3, "is_polar": false, "nearest_neighbours_Å": {"Au–Ga": 2.6, "Au–Zn": 2.64}, "neighbours": {"Au1": "6 Zn (2 at 2.64, 2 at 2.73 and 2 at 2.76 Å), 4 Au (2 at 2.91 and 2 at 3.11 Å) and 2 Ga at 2.94 Å [cuboctahedron]", "Au2": "1 Ga at 2.61 Å, 7 Zn at 2.67 to 2.84 Å and 2 Au at 2.87 and 3.03 Å", "Au3": "3 Ga (1 at 2.60, 1 at 2.66 and 1 at 2.67 Å), 5 Zn (4 at 2.67 to 2.77 and 1 at 3.14 Å) and 2 Au at 2.91 and 3.11 Å", "Zn1": "6 Au (4 at 2.67 and 2 at 2.72 Å) and 4 Zn (2 at 2.84 and 2 at 3.03 Å)", "Zn2": "5 Au at 2.67 to 2.84 Å, 2 Ga at 2.68 and 2.85 Å and 2 Zn at 2.84 and 3.03 Å", "Zn3": "7 Au (6 at 2.64 to 2.77 and 1 at 3.14 Å), 2 Ga at 2.80 and 2.98 Å and 2 Zn at 2.84 and 3.07 Å", "Ga": "5 Au at 2.60 to 2.94 Å and 4 Zn at 2.68 to 2.98 Å"}, "lowest_mixture_of_other_formulas": [{"formula": "AuZn", "space_group": "P2_13", "share_of_atoms": 0.583, "formation_energy_eV_per_atom": -0.232, "structure_is_by_analogy": true}, {"formula": "AuGa2", "space_group": "Fm-3m", "share_of_atoms": 0.25, "formation_energy_eV_per_atom": -0.225, "structure_is_from": "the Materials Project"}, {"formula": "AuZn3", "space_group": "Pm-3n", "share_of_atoms": 0.167, "formation_energy_eV_per_atom": -0.18, "structure_is_from": "the Materials Project"}], "energy_above_that_mixture_meV_per_atom": 71}, "structure": {"cell": {"a": 4.023, "b": 4.454, "c": 12.649, "alpha": 89.36, "beta": 97.45, "gamma": 115.11}, "sites": [["Au", "1a", 0, 0, 0], ["Au", "2i", 0.1367, 0.3562, 0.4253], ["Au", "2i", 0.4412, 0.8096, 0.1644], ["Zn", "1f", 0.5, 0, 0.5], ["Zn", "2i", 0.2278, 0.2802, 0.6487], ["Zn", "2i", 0.2832, 0.5945, 0.9209], ["Ga", "2i", 0.1517, 0.2057, 0.2278]], "relaxed_in": "r²SCAN", "before_relaxation": {"source": "a calculated one from the Alexandria database", "space_group": "P-1", "cell": {"a": 4.303, "b": 4.423, "c": 12.531, "alpha": 91.42, "beta": 98.11, "gamma": 116.4}, "sites": [["Au", "1a", 0, 0, 0], ["Au", "2i", 0.1214, 0.3275, 0.428], ["Au", "2i", 0.4189, 0.7725, 0.162], ["Zn", "1f", 0.5, 0, 0.5], ["Zn", "2i", 0.261, 0.3466, 0.6516], ["Zn", "2i", 0.2936, 0.6137, 0.9218], ["Ga", "2i", 0.1155, 0.151, 0.2254]]}}, "notes_on_the_results": {"notes": ["The AuZn in the mixture lies 10 meV per atom below a measured form, which is in space group Pm-3m (COD 1510322).", "No lower state came from starting with parallel spins."]}, "run_times": {"relaxation_and_ground_state": ["The learned potential PET-MAD, first guess at the structure, which DFT may not use (12 atoms): 17 s on 4 vCPUs (AMD EPYC).", "Our DFT code, r²SCAN single point (12 atoms, 50 k-points, spin-polarised): 37 s on 4 vCPUs (Intel Xeon).", "Our DFT code, r²SCAN single point, 4 runs (12 atoms): from 7 s (192 k-points, light settings) to 15 s (462 k-points) on 16 vCPUs (AMD EPYC), summing to 47 s.", "Our DFT code, r²SCAN relaxation, 2 runs (12 atoms): 24 s (216 k-points, 8 steps) and 57 s (462 k-points, 11 steps) on 16 vCPUs (AMD EPYC).", "Our DFT code, r²SCAN single point with band energies (12 atoms, 252 k-points, bands at 608 k-points): 20 s on 16 vCPUs (AMD EPYC).", "Our DFT code, r²SCAN single point with density of states (12 atoms, 112 k-points, 896-point k-mesh for the density of states): 11 s on 16 vCPUs (AMD EPYC).", "Our DFT code, r²SCAN+SOC single point with density of states (12 atoms, 112 k-points, 896-point k-mesh for the density of states): 65 s on 16 vCPUs (AMD EPYC).", "Together these used 63 vCPU-minutes."]}}